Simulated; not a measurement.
{"formula": "BaNiO3", "space_group": "P6_3/mmc", "property": "Raman spectrum", "method": {"name": "harmonic modes at Γ, from force constants and Born charges by perturbation theory in r²SCAN+U, and Raman tensors by perturbation theory in r²SCAN, with Placzek's formula for a powder's areas at 532 nm and 300 K, off resonance", "program": "The DFT code, with our own scripts for the modes, their symmetries and their areas", "known_error": "In our tests on 40 insulators, half of 110 measured Raman lines were met within 1.4%, and nine in ten within 7%; the line of largest area was the one that is measured strongest in 8 of 10 crystals (whose spectra we took from memory), and no efficiency was set against a measured one."}, "notes": ["Strongest means of largest area. Widths aren't calculated, and a narrow line may stand taller.", "Only a few kinds of bond are examined in naming a mode's motion, so it may also stretch others.", "The remaining notes are on the crystal's structure and ground state.", "In a compound of low-spin Fe, Co or Ni without moments, the gap in r²SCAN+U can be too wide as well as too narrow."], "caution": "Some of these results are doubtful; see the notes after them.", "values": {"lines_allowed_by_symmetry": 5, "strongest_line_cm-1": 642, "strongest_line_percent_of_area": 53, "strongest_line_efficiency_1e-9_per_cm_per_sr": 1700, "total_efficiency_1e-9_per_cm_per_sr": 3200, "lines": [{"frequency_cm-1": 118, "symmetry": "E2g", "area_percent_of_strongest": 5, "kinetic_energy_and_motion": "Ba 99%"}, {"frequency_cm-1": 353, "symmetry": "E2g", "area_percent_of_strongest": 2, "kinetic_energy_and_motion": "O 99%"}, {"frequency_cm-1": 442, "symmetry": "E1g", "area_percent_of_strongest": 64, "kinetic_energy_and_motion": "O 100%; stretches Ni–O"}, {"frequency_cm-1": 536, "symmetry": "E2g", "area_percent_of_strongest": 19, "kinetic_energy_and_motion": "O 100%; stretches Ni–O"}, {"frequency_cm-1": 642, "symmetry": "A1g", "area_percent_of_strongest": 100, "kinetic_energy_and_motion": "O 100%; stretches Ni–O"}], "optical_modes_by_where_symmetry_allows_them": {"Raman": "A1g + E1g + 3E2g", "infrared": "2A2u + 3E1u", "neither Raman nor infrared": "A2g + 2B1g + B1u + 2B2u + 2E2u"}, "mean_electronic_permittivity": 5.5}, "structure": {"cell": {"a": 5.65, "c": 4.779}, "sites": [["Ba", "2c", "1/3", "2/3", 0.25], ["Ni", "2a", 0, 0, 0], ["O", "6h", 0.8532, 0.7064, 0.25]], "relaxed_in": "r²SCAN+U (U = 2.4 eV on Ni)", "starting_structure": "a measured one from the Crystallography Open Database"}, "ground_state": {"method": "r²SCAN+U", "program": "dft", "energy_above_hull_meV_per_atom": 0, "magnetic_order": "none"}, "notes_on_the_results": {"notes": ["In the vibration at 642 cm⁻¹, with the largest move of an atom taken as 0.1 Å, the first-order changes of length include +0.08 Å for Ni–O (1.87 Å long) and −0.06 to −0.01 Å for Ba–O (2.83 to 3.01 Å long, and changing most at 3.01).", "With a least direct gap of only 1.72 eV in r²SCAN, the Raman strengths are rough, and in our test a gap of 1.2 eV gave ZnO the wrong strongest line. They grow fast as a gap narrows, so any error in the gap shows in them, and a laser of 2.33 eV that is near the real gap, or above it, gives other strengths, by resonance.", "The polar mode at 32 cm⁻¹ is so soft that a small error in the forces would move it far.", "Its harmonic spectrum, by frozen waves, has a mode of 18i cm⁻¹ at M, so the crystal may distort at 0 K, and all of this is for the undistorted structure."]}, "run_times": {"this_property": ["r²SCAN+U DFPT Γ-point phonons, permittivity and Born charges with their ground state (10 atoms, 150 k-points, 6×6×6 k-mesh for the field's response in a reduced basis, 10×10×10 k-mesh for the sum of the electric susceptibility): 2.7 min on 16 vCPUs (AMD EPYC).", "r²SCAN DFPT Raman tensors and χ⁽²⁾ with their ground state (10 atoms, 80 k-points, further k-points of its own for the field's response): 17 s on 16 vCPUs (AMD EPYC).", "r²SCAN single point, 2 runs (10 atoms): 5 s (80 k-points) and 9 s (392 k-points) on 4 vCPUs (AMD EPYC).", "r²SCAN single point with band energies, 2 runs (10 atoms, 392 k-points): 13 s (bands at 12 k-points) and 18 s (bands at 69 k-points) on 4 vCPUs (AMD EPYC).", "Together these used 50 vCPU-minutes."]}}